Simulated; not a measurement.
{"formula": "Cs2ReF6", "space_group": "P-3m1", "property": "Bader charges", "method": {"name": "r²SCAN, with Bader's analysis of the density", "program": "our DFT code", "known_error": "In our tests on over 100 crystals, our DFT code's and VASP's mean charges of an element differed by 0.01 e in the median, and by about 0.3 e at most, in perchlorates, where our DFT code's match a calculation with all the electrons."}, "notes": ["A Bader charge is not an oxidation state: in a salt it's usually smaller, and in an alloy it also counts how the atoms share the space.", "Our own script averages the atoms' charges, and gives any maximum of the density on a bond between two like atoms of a non-metal or metalloid to those atoms.", "The values leave out spin–orbit coupling.", "The remaining notes are on the crystal's structure and ground state.", "With spin–orbit coupling a gap in r²SCAN is usually too narrow, so it needn't be nearer the real one than the gap without.", "The magnetic orders were compared without spin–orbit coupling, which is strong on Re, and can change which is lowest.", "r²SCAN can choose the wrong magnetic order, or give one to a crystal that really has none."], "caution": "The crystal's structure or ground state is in some doubt; see the notes after the results.", "structure": {"cell": {"a": 6.298, "c": 4.961}, "sites": [["Cs", "2d", "1/3", "2/3", 0.2969], ["Re", "1a", 0, 0, 0], ["F", "6i", 0.1511, 0.8489, 0.7841]], "relaxed_in": "r²SCAN", "starting_structure": "a calculated one from the Materials Project"}, "values": {"mean_charges_e": {"Cs": 0.94, "Re": 2.51, "F": -0.73}, "mean_basin_volumes_Å3": {"Cs": 33.2, "Re": 11.6, "F": 15.4}}, "ground_state": {"method": "r²SCAN", "program": "our DFT code", "energy_above_hull_meV_per_atom": 0, "magnetic_order": "antiferromagnetic"}, "notes_on_the_results": {"notes": ["The remaining notes are on the crystal's structure and ground state.", "Without a U, the gap in r²SCAN of a compound with moments on an open d shell can be several times too narrow."]}, "run_times": {"this_property": ["Our DFT code, r²SCAN single point with Bader charges (18 atoms, 144 k-points, spin-polarised): 34 s on 16 vCPUs (Intel Xeon)."]}}